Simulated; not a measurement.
{"formula": "Ca4Mg4Fe3H22", "space_group": "P-43m", "property": "lattice thermal conductivity", "of": {"temperature_K": 600}, "method": {"name": "the phonons' Boltzmann equation with three-phonon, four-phonon and isotope scattering, and wave-like tunnelling between branches, on forces from r²SCAN", "program": "The DFT code, phono3py 4.13 and FourPhonon 1.3, with our own scripts for the force constants", "known_error": "In our tests near 300 K, some in PBEsol, crystals that were too anharmonic for this method or had imaginary modes came out at 0.3 to 4 times the measured value."}, "notes": ["The crystal is taken as perfectly ordered, and any mixing of its elements on one kind of site, as in a solid solution, would usually lower the conductivity, and greatly if their masses differ widely.", "An element's sites are numbered in the order in which the structure lists them.", "Wavevectors q are in the reciprocal axes of the conventional cell.", "The remaining notes are on the crystal's structure and ground state.", "The gap in r²SCAN is typically 20 to 30% too narrow, by our tests."], "caution": "Some of these results are doubtful; see the notes after them.", "structure": {"cell": {"a": 6.635}, "sites": [["Ca", "4e", 0.2075, 0.2075, 0.2075], ["Mg", "4e", 0.711, 0.711, 0.711], ["Fe", "3c", 0, 0.5, 0.5], ["H", "4e", 0.8712, 0.8712, 0.8712], ["H", "6g", 0.2363, 0.5, 0.5], ["H", "12h", 0.263, 0.5, 0]], "relaxed_in": "r²SCAN", "starting_structure": "a calculated one from the Materials Project"}, "values": {"conductivity_W_per_m_K": null}, "ground_state": {"method": "r²SCAN", "program": "dft", "energy_above_hull_meV_per_atom": 0, "magnetic_order": "none"}, "notes_on_the_results": {"notes": ["The conductivity isn't settled, since at 600 K the calculated widths of its phonons are on average 54.5% of their frequencies, counting none as over 100%, and we trust this perturbation theory only up to 8%. Without four-phonon scattering, whose calculated rates are unsure once they are so high, the mean width would be 16.9%. The fitted force constants give no imaginary phonon.", "The solution itself came to 0.92 W/(m K), as a mean over directions. That and the figures below may be far off, and count as no values. In our tests, crystals that were too anharmonic mostly came out at 0.4 to 0.9 times their measured conductivities, but CuI at 4 times. The force constants were fitted to the forces in 44 randomly displaced supercells, with Born charges found by perturbation theory with r²SCAN.", "The heat capacity is 3.34 MJ/(m³ K). In displacements as large as classical thermal motion's, the cubic forces are 27% of the harmonic ones. The strongest bonds set that figure, which says little of a loosely held atom. Over all the modes, most of which carry little heat, the phonons' widths are on average 54.5% of their frequencies, and would be 16.9% without four-phonon scattering. Four-phonon collisions make 60% of the scattering of those that carry the heat.", "Half of the heat is carried by phonons below 119 cm⁻¹, and nine tenths below 1659, in a spectrum that reaches 1889 and whose widest gap runs from 1402 to 1638. Half is carried by free paths of over 0.17 nm, in modes that hold 2.2% of the heat capacity. Half is carried by phonons that are faster than 3.4 km/s, and half by those that live longer than 0.08 ps. These medians follow whichever modes still carry the heat, so more scattering can raise them.", "By frequency, in steps of 200 cm⁻¹ from zero, the shares of the heat are 68, 13, 2, 1, 4, 0, 0, 0 and 11%, with 1% above 1800. By branch, counted from the lowest at each wavevector, the first 6 carry 3, 6, 26, 4, 3 and 13%, and the other 93 together 44%.", "These are the 8 modes with the largest shares of the heat on this mesh of 125 wavevectors, each with its number of equivalent wavevectors, its frequency, speed and lifetime, and their joint share: branch 3 at q = (1/5, 1/5, 0), ×12, 62 cm⁻¹, 4.2 km/s, 0.19 ps, 10.2%; branch 6 at q = (1/5, 1/5, 1/5), ×8, 118 cm⁻¹, 5.9 km/s, 0.14 ps, 8.8%; branch 3 at q = (2/5, 1/5, 0), ×24, 93 cm⁻¹, 3.6 km/s, 0.12 ps, 7.5%; branch 4 at q = (1/5, 0, 0), ×6, 70 cm⁻¹, 6.7 km/s, 0.04 ps, 3.3%; branch 3 at q = (2/5, 2/5, 0), ×12, 115 cm⁻¹, 3.1 km/s, 0.14 ps, 3.0%; branch 3 at q = (2/5, 1/5, 1/5), ×24, 99 cm⁻¹, 3.4 km/s, 0.04 ps, 2.3%; branch 9 at q = (2/5, 1/5, 1/5), ×24, 155 cm⁻¹, 3.6 km/s, 0.04 ps, 2.1%; branch 1 at q = (1/5, 1/5, 1/5), ×8, 70 cm⁻¹, 3.5 km/s, 0.09 ps, 2.1%. The modes nearest Γ also stand for the longer waves that the mesh misses, so their shares, and those of the lowest frequencies, depend on the mesh. The four-phonon rates are sampled at random, so the lifetime and share of a mode that is scattered mostly that way can be far off.", "It would be 41% higher without four-phonon scattering, the same with one isotope of each element, and 3% higher by relaxation times. Tunnelling between modes gives 92% of it, or 0.85 W/(m K), which is left out of the shares of the heat above. In grains of 100 nm, whose walls scatter every phonon, it is 0.92 W/(m K), or 100% as much. That includes 0.85 W/(m K) of tunnelling, which was calculated again with the walls' scattering added to the modes' widths. Of the heat in those grains, tunnelling aside, half is carried below 119 cm⁻¹ and nine tenths below 1659, and the lowest three branches carry 34%. Tunnelling isn't calculated again for the mean values without four-phonon scattering and with one isotope of each element, but is held at 0.85 W/(m K).", "By the fitted force constants, the lowest optical mode at Γ is 20 cm⁻¹, with 48% of its kinetic energy on Fe and 47% on H (27% on H2 and 20% on H3); and the lowest mode of the waves that double the cell, at X, is 38 cm⁻¹, with 48% of its kinetic energy on Fe and 46% on H (27% on H2 and 19% on H3). Under 40 cm⁻¹ the fit can be off by tens of cm⁻¹, and can hide a weak instability. A mode can be low because its atoms are heavy, so these shares needn't show which atom is held most loosely.", "At 600 K its phonons are strongly damped. Heat then also shifts their frequencies, which is left out, and can change the value by a third or more. The widths and the four-phonon share may be too high, and the conductivity too low, since the crystal has stiff bonds, with phonons up to 1889 cm⁻¹, and where such bonds swing, as in a molecular ion, this method can overstate four-phonon scattering. Hydrogen's zero-point motion is large, and its effect on the force constants is left out. In our test, r²SCAN gave LiH 1.5 times its measured conductivity, and NaH 3 times a pressed pellet's.", "In its harmonic spectrum, by frozen waves, a mode at Γ or on the zone's boundary is too soft, beside the calculation's noise, to be sure of its frequency or that it's real."]}, "run_times": {"this_property": ["Drawing of randomly displaced supercells: 3 s on 4 vCPUs (AMD EPYC).", "r²SCAN single point, 48 runs: from 9 s (132 atoms, 4 k-points) to 34 s (165 atoms, 12 k-points) on 16 vCPUs (AMD EPYC), summing to 14 min.", "r²SCAN DFPT permittivity and Born charges with their ground state (33 atoms, 54 k-points, further k-points of its own for the field's response): 16 s on 16 vCPUs (AMD EPYC).", "phono3py and FourPhonon, phonon Boltzmann transport with three-phonon scattering and randomly sampled four-phonon processes, after a fit of force constants to given forces (33 atoms, 125 three-phonon q-points): 2.1 min on 16 vCPUs (AMD EPYC).", "Together these used 4.4 vCPU-hours."]}}